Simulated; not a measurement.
{"formula": "PdPtCu4", "space_group": "F-43m", "property": "Bader charges", "method": {"name": "r²SCAN, with Bader's analysis of the density", "program": "our DFT code", "known_error": "In our tests on over 100 crystals, our DFT code's and VASP's mean charges of an element differed by 0.01 e in the median, and by about 0.3 e at most, in perchlorates, where our DFT code's match a calculation with all the electrons."}, "notes": ["A Bader charge is not an oxidation state: in a salt it's usually smaller, and in an alloy it also counts how the atoms share the space.", "Our own script averages the atoms' charges, and gives any maximum of the density on a bond between two like atoms of a non-metal or metalloid to those atoms.", "Electrons between the atoms, as in an electride, count as an atom's unless the density has a maximum there.", "The values leave out spin–orbit coupling."], "structure": {"cell": {"a": 6.714}, "sites": [["Pd", "4a", 0, 0, 0], ["Pt", "4c", 0.25, 0.25, 0.25], ["Cu", "16e", 0.6249, 0.6249, 0.6249]], "relaxed_in": "r²SCAN", "starting_structure": "a calculated one from the Alexandria database"}, "values": {"mean_charges_e": {"Pd": -0.12, "Pt": -0.5, "Cu": 0.15}, "mean_basin_volumes_Å3": {"Pd": 15.6, "Pt": 18.3, "Cu": 10.4}}, "ground_state": {"method": "r²SCAN", "program": "our DFT code", "energy_above_hull_meV_per_atom": 74, "magnetic_order": "none"}, "notes_on_the_results": {"notes": ["The remaining notes are on the crystal's structure and ground state.", "Another structure of this formula, one from Alexandria in space group Cmcm, lies 61 meV per atom below the crystal."]}, "run_times": {"this_property": ["Our DFT code, r²SCAN single point with Bader charges (6 atoms, 11×11×11 k-mesh): 24 s on 4 vCPUs (Intel Xeon)."]}}